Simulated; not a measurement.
{"series": "A molecule breaks one of a surface atom's bonds (the proton's relay: none; the surface: Ge(111), with one H on each top Ge atom; the site: 1; the bond: to *Ge (a back bond); the atom's end groups: H₃; the atom's bonds to the solid: 1; the added atom: Si)", "what_changes": "the etchant", "about": "These values are gathered from the members' own records, and the series may have further members that aren't given here. A pair of members is compared in the methods that have both. The methods disagree on it if two put it in opposite orders, each by more than any stated margin, and it's otherwise too close to tell if one is within that margin. Signs are counted likewise. A percentage is null where the mean size is within the margin. Agreement between methods doesn't show that they're right.", "quantities": [{"quantity": "the barrier from the lowest earlier minimum on the surface to the saddle, in eV", "methods_and_checks": ["Plane-wave PAW DFT on slabs in VASP 6.6.1, with no zero-point terms. A learned potential proposed the structures, r²SCAN+rVV10 converged them, and any other method is a single point on those. Where 17 saddles from the same search were set against experiments, mostly for small molecules on silicon and metals, r²SCAN+rVV10's energy from the gas was off by 0.38 eV on average (70% of their mean size), and too low in 16. Against seven measured activation energies of eliminations from silanes, halodisilanes and germanes in the gas, r²SCAN+rVV10 with zero-point terms was off by 0.18 eV on average (8%), and missed our mark on the changes between like reactions (0.28 eV off, or about 100% of their mean size). On those molecules ωB97M-V (7%) and CCSD(T) (5%) met our marks. The highest step of one atom's removal didn't predict the measured activation energies of eight whole etches of Si and SiO₂, and missed our mark. Three of those, all by halogens or their atoms, had a stage for which no path to a stable product was found, and the other five were off by 0.8 eV on average (about 80%). These checks, and any counts of repeated searches, are from calculations in our DFT code, another code. The quickest 26 of 28 steps that were searched afresh in both codes had the same sort of outcome, though in one a search found only a part of the path. Their r²SCAN+rVV10 barriers and other energies differed by a mean 0.018 eV (under 2%), and by at most 0.05 eV but for two reaction energies (0.13 and 0.28 eV), whose searches probably found different products. The other 2 weren't compared. RPBE has no dispersion term, so can put a state that dispersion binds, as it does a large adsorbed molecule, far too high. The methods' agreement is therefore also counted without it. A value “on a cluster” is a hybrid's on the slab, corrected to the named method on a cluster that is cut from it, and so isn't independent of that hybrid's."], "members": [{"member": "HCl", "r²SCAN+rVV10": 1.32, "CCSD(T) on a cluster": 1.66, "HSE06-D3(BJ)": 1.43, "rev-vdW-DF2": 1.26, "RPBE": 1.52, "ωB97M-V on a cluster": 1.56}, {"member": "HF", "r²SCAN+rVV10": 1.45, "CCSD(T) on a cluster": 1.78, "HSE06-D3(BJ)": 1.59, "rev-vdW-DF2": 1.39, "RPBE": 1.52, "ωB97M-V on a cluster": 1.65}, {"member": "H₂O", "r²SCAN+rVV10": 1.2, "CCSD(T) on a cluster": 1.37, "HSE06-D3(BJ)": 1.26, "rev-vdW-DF2": 1.08, "RPBE": 1.19, "ωB97M-V on a cluster": 1.31}], "agreement": {"margin": 0.03, "all methods but CCSD(T) on a cluster and RPBE and ωB97M-V on a cluster": {"on_each_member's_sign": {"agree": 3, "disagree": 0}, "on_each_pair's_order": {"agree": 3, "disagree": 0}}, "all methods": {"on_each_member's_sign": {"agree": 3, "disagree": 0}, "on_each_pair's_order": {"agree": 2, "disagree": 0, "too_close_to_tell": 1}}, "HSE06-D3(BJ) against r²SCAN+rVV10": {"on_each_member's_sign": {"agree": 3, "disagree": 0}, "on_each_pair's_order": {"agree": 3, "disagree": 0}, "mean_difference": 0.103, "mean_absolute_difference_as_percent_of_the_mean_size": 7.8, "mean_absolute_difference_in_changes_between_members_as_percent_of_their_mean_size": 32.0}, "rev-vdW-DF2 against r²SCAN+rVV10": {"on_each_member's_sign": {"agree": 3, "disagree": 0}, "on_each_pair's_order": {"agree": 3, "disagree": 0}, "mean_difference": -0.08, "mean_absolute_difference_as_percent_of_the_mean_size": 6.0, "mean_absolute_difference_in_changes_between_members_as_percent_of_their_mean_size": 24.0}, "CCSD(T) on a cluster against r²SCAN+rVV10": {"on_each_member's_sign": {"agree": 3, "disagree": 0}, "on_each_pair's_order": {"agree": 3, "disagree": 0}, "mean_difference": 0.28, "mean_absolute_difference_as_percent_of_the_mean_size": 21.2, "mean_absolute_difference_in_changes_between_members_as_percent_of_their_mean_size": 68.0}, "RPBE against r²SCAN+rVV10": {"on_each_member's_sign": {"agree": 3, "disagree": 0}, "on_each_pair's_order": {"agree": 2, "disagree": 0, "too_close_to_tell": 1}, "mean_difference": 0.0867, "mean_absolute_difference_as_percent_of_the_mean_size": 7.1, "mean_absolute_difference_in_changes_between_members_as_percent_of_their_mean_size": 84.0}, "ωB97M-V on a cluster against r²SCAN+rVV10": {"on_each_member's_sign": {"agree": 3, "disagree": 0}, "on_each_pair's_order": {"agree": 3, "disagree": 0}, "mean_difference": 0.183, "mean_absolute_difference_as_percent_of_the_mean_size": 13.9, "mean_absolute_difference_in_changes_between_members_as_percent_of_their_mean_size": 52.0}}}, {"quantity": "the largest rise on the whole way from the reactants to the products, any desorption included, in eV", "methods_and_checks": ["Plane-wave PAW DFT on slabs in VASP 6.6.1, with no zero-point terms. A learned potential proposed the structures, r²SCAN+rVV10 converged them, and any other method is a single point on those. Where 17 saddles from the same search were set against experiments, mostly for small molecules on silicon and metals, r²SCAN+rVV10's energy from the gas was off by 0.38 eV on average (70% of their mean size), and too low in 16. Against seven measured activation energies of eliminations from silanes, halodisilanes and germanes in the gas, r²SCAN+rVV10 with zero-point terms was off by 0.18 eV on average (8%), and missed our mark on the changes between like reactions (0.28 eV off, or about 100% of their mean size). On those molecules ωB97M-V (7%) and CCSD(T) (5%) met our marks. The highest step of one atom's removal didn't predict the measured activation energies of eight whole etches of Si and SiO₂, and missed our mark. Three of those, all by halogens or their atoms, had a stage for which no path to a stable product was found, and the other five were off by 0.8 eV on average (about 80%). These checks, and any counts of repeated searches, are from calculations in our DFT code, another code. The quickest 26 of 28 steps that were searched afresh in both codes had the same sort of outcome, though in one a search found only a part of the path. Their r²SCAN+rVV10 barriers and other energies differed by a mean 0.018 eV (under 2%), and by at most 0.05 eV but for two reaction energies (0.13 and 0.28 eV), whose searches probably found different products. The other 2 weren't compared. RPBE has no dispersion term, so can put a state that dispersion binds, as it does a large adsorbed molecule, far too high. The methods' agreement is therefore also counted without it. A value “on a cluster” is a hybrid's on the slab, corrected to the named method on a cluster that is cut from it, and so isn't independent of that hybrid's."], "members": [{"member": "HCl", "r²SCAN+rVV10": 1.32, "CCSD(T) on a cluster": 1.66, "HSE06-D3(BJ)": 1.43, "rev-vdW-DF2": 1.26, "RPBE": 1.57, "ωB97M-V on a cluster": 1.56}, {"member": "HF", "r²SCAN+rVV10": 1.45, "CCSD(T) on a cluster": 1.78, "HSE06-D3(BJ)": 1.59, "rev-vdW-DF2": 1.39, "RPBE": 1.52, "ωB97M-V on a cluster": 1.65}, {"member": "H₂O", "r²SCAN+rVV10": 1.2, "CCSD(T) on a cluster": 1.37, "HSE06-D3(BJ)": 1.26, "rev-vdW-DF2": 1.08, "RPBE": 1.36, "ωB97M-V on a cluster": 1.31}], "agreement": {"margin": 0.03, "all methods but CCSD(T) on a cluster and RPBE and ωB97M-V on a cluster": {"on_each_member's_sign": {"agree": 3, "disagree": 0}, "on_each_pair's_order": {"agree": 3, "disagree": 0}}, "all methods": {"on_each_member's_sign": {"agree": 3, "disagree": 0}, "on_each_pair's_order": {"agree": 2, "disagree": 1}}, "HSE06-D3(BJ) against r²SCAN+rVV10": {"on_each_member's_sign": {"agree": 3, "disagree": 0}, "on_each_pair's_order": {"agree": 3, "disagree": 0}, "mean_difference": 0.103, "mean_absolute_difference_as_percent_of_the_mean_size": 7.8, "mean_absolute_difference_in_changes_between_members_as_percent_of_their_mean_size": 32.0}, "rev-vdW-DF2 against r²SCAN+rVV10": {"on_each_member's_sign": {"agree": 3, "disagree": 0}, "on_each_pair's_order": {"agree": 3, "disagree": 0}, "mean_difference": -0.08, "mean_absolute_difference_as_percent_of_the_mean_size": 6.0, "mean_absolute_difference_in_changes_between_members_as_percent_of_their_mean_size": 24.0}, "CCSD(T) on a cluster against r²SCAN+rVV10": {"on_each_member's_sign": {"agree": 3, "disagree": 0}, "on_each_pair's_order": {"agree": 3, "disagree": 0}, "mean_difference": 0.28, "mean_absolute_difference_as_percent_of_the_mean_size": 21.2, "mean_absolute_difference_in_changes_between_members_as_percent_of_their_mean_size": 68.0}, "RPBE against r²SCAN+rVV10": {"on_each_member's_sign": {"agree": 3, "disagree": 0}, "on_each_pair's_order": {"agree": 2, "disagree": 1}, "mean_difference": 0.16, "mean_absolute_difference_as_percent_of_the_mean_size": 12.1, "mean_absolute_difference_in_changes_between_members_as_percent_of_their_mean_size": 72.0}, "ωB97M-V on a cluster against r²SCAN+rVV10": {"on_each_member's_sign": {"agree": 3, "disagree": 0}, "on_each_pair's_order": {"agree": 3, "disagree": 0}, "mean_difference": 0.183, "mean_absolute_difference_as_percent_of_the_mean_size": 13.9, "mean_absolute_difference_in_changes_between_members_as_percent_of_their_mean_size": 52.0}}}, {"quantity": "the saddle's energy from the gas, in eV", "methods_and_checks": ["Plane-wave PAW DFT on slabs in VASP 6.6.1, with no zero-point terms. A learned potential proposed the structures, r²SCAN+rVV10 converged them, and any other method is a single point on those. Where 17 saddles from the same search were set against experiments, mostly for small molecules on silicon and metals, r²SCAN+rVV10's energy from the gas was off by 0.38 eV on average (70% of their mean size), and too low in 16. Against seven measured activation energies of eliminations from silanes, halodisilanes and germanes in the gas, r²SCAN+rVV10 with zero-point terms was off by 0.18 eV on average (8%), and missed our mark on the changes between like reactions (0.28 eV off, or about 100% of their mean size). On those molecules ωB97M-V (7%) and CCSD(T) (5%) met our marks. The highest step of one atom's removal didn't predict the measured activation energies of eight whole etches of Si and SiO₂, and missed our mark. Three of those, all by halogens or their atoms, had a stage for which no path to a stable product was found, and the other five were off by 0.8 eV on average (about 80%). These checks, and any counts of repeated searches, are from calculations in our DFT code, another code. The quickest 26 of 28 steps that were searched afresh in both codes had the same sort of outcome, though in one a search found only a part of the path. Their r²SCAN+rVV10 barriers and other energies differed by a mean 0.018 eV (under 2%), and by at most 0.05 eV but for two reaction energies (0.13 and 0.28 eV), whose searches probably found different products. The other 2 weren't compared. RPBE has no dispersion term, so can put a state that dispersion binds, as it does a large adsorbed molecule, far too high. The methods' agreement is therefore also counted without it. A value “on a cluster” is a hybrid's on the slab, corrected to the named method on a cluster that is cut from it, and so isn't independent of that hybrid's."], "members": [{"member": "HCl", "r²SCAN+rVV10": 1.16, "CCSD(T) on a cluster": 1.48, "HSE06-D3(BJ)": 1.22, "rev-vdW-DF2": 1.08, "RPBE": 1.57, "ωB97M-V on a cluster": 1.38}, {"member": "HF", "r²SCAN+rVV10": 1.27, "CCSD(T) on a cluster": 1.64, "HSE06-D3(BJ)": 1.45, "rev-vdW-DF2": 1.22, "RPBE": 1.54, "ωB97M-V on a cluster": 1.5}, {"member": "H₂O", "r²SCAN+rVV10": 1.06, "CCSD(T) on a cluster": 1.27, "HSE06-D3(BJ)": 1.15, "rev-vdW-DF2": 0.95, "RPBE": 1.36, "ωB97M-V on a cluster": 1.18}], "agreement": {"margin": 0.03, "all methods but CCSD(T) on a cluster and RPBE and ωB97M-V on a cluster": {"on_each_member's_sign": {"agree": 3, "disagree": 0}, "on_each_pair's_order": {"agree": 3, "disagree": 0}}, "all methods": {"on_each_member's_sign": {"agree": 3, "disagree": 0}, "on_each_pair's_order": {"agree": 2, "disagree": 0, "too_close_to_tell": 1}}, "HSE06-D3(BJ) against r²SCAN+rVV10": {"on_each_member's_sign": {"agree": 3, "disagree": 0}, "on_each_pair's_order": {"agree": 3, "disagree": 0}, "mean_difference": 0.11, "mean_absolute_difference_as_percent_of_the_mean_size": 9.5, "mean_absolute_difference_in_changes_between_members_as_percent_of_their_mean_size": 57.1}, "rev-vdW-DF2 against r²SCAN+rVV10": {"on_each_member's_sign": {"agree": 3, "disagree": 0}, "on_each_pair's_order": {"agree": 3, "disagree": 0}, "mean_difference": -0.08, "mean_absolute_difference_as_percent_of_the_mean_size": 6.9, "mean_absolute_difference_in_changes_between_members_as_percent_of_their_mean_size": 28.6}, "CCSD(T) on a cluster against r²SCAN+rVV10": {"on_each_member's_sign": {"agree": 3, "disagree": 0}, "on_each_pair's_order": {"agree": 3, "disagree": 0}, "mean_difference": 0.3, "mean_absolute_difference_as_percent_of_the_mean_size": 25.8, "mean_absolute_difference_in_changes_between_members_as_percent_of_their_mean_size": 76.2}, "RPBE against r²SCAN+rVV10": {"on_each_member's_sign": {"agree": 3, "disagree": 0}, "on_each_pair's_order": {"agree": 2, "disagree": 0, "too_close_to_tell": 1}, "mean_difference": 0.327, "mean_absolute_difference_as_percent_of_the_mean_size": 28.1, "mean_absolute_difference_in_changes_between_members_as_percent_of_their_mean_size": 66.7}, "ωB97M-V on a cluster against r²SCAN+rVV10": {"on_each_member's_sign": {"agree": 3, "disagree": 0}, "on_each_pair's_order": {"agree": 3, "disagree": 0}, "mean_difference": 0.19, "mean_absolute_difference_as_percent_of_the_mean_size": 16.3, "mean_absolute_difference_in_changes_between_members_as_percent_of_their_mean_size": 52.4}}}, {"quantity": "the adsorption energy, in eV", "methods_and_checks": ["Plane-wave PAW DFT on slabs in VASP 6.6.1, with no zero-point terms. A learned potential proposed the structures, r²SCAN+rVV10 converged them, and any other method is a single point on those. Where 17 saddles from the same search were set against experiments, mostly for small molecules on silicon and metals, r²SCAN+rVV10's energy from the gas was off by 0.38 eV on average (70% of their mean size), and too low in 16. Against seven measured activation energies of eliminations from silanes, halodisilanes and germanes in the gas, r²SCAN+rVV10 with zero-point terms was off by 0.18 eV on average (8%), and missed our mark on the changes between like reactions (0.28 eV off, or about 100% of their mean size). On those molecules ωB97M-V (7%) and CCSD(T) (5%) met our marks. The highest step of one atom's removal didn't predict the measured activation energies of eight whole etches of Si and SiO₂, and missed our mark. Three of those, all by halogens or their atoms, had a stage for which no path to a stable product was found, and the other five were off by 0.8 eV on average (about 80%). These checks, and any counts of repeated searches, are from calculations in our DFT code, another code. The quickest 26 of 28 steps that were searched afresh in both codes had the same sort of outcome, though in one a search found only a part of the path. Their r²SCAN+rVV10 barriers and other energies differed by a mean 0.018 eV (under 2%), and by at most 0.05 eV but for two reaction energies (0.13 and 0.28 eV), whose searches probably found different products. The other 2 weren't compared. RPBE has no dispersion term, so can put a state that dispersion binds, as it does a large adsorbed molecule, far too high. The methods' agreement is therefore also counted without it. A value “on a cluster” is a hybrid's on the slab, corrected to the named method on a cluster that is cut from it, and so isn't independent of that hybrid's."], "members": [{"member": "HCl", "r²SCAN+rVV10": -0.16, "CCSD(T) on a cluster": -0.18, "HSE06-D3(BJ)": -0.2, "rev-vdW-DF2": -0.18, "RPBE": 0.04, "ωB97M-V on a cluster": -0.18}, {"member": "HF", "r²SCAN+rVV10": -0.18, "CCSD(T) on a cluster": -0.13, "HSE06-D3(BJ)": -0.15, "rev-vdW-DF2": -0.17, "RPBE": 0.02, "ωB97M-V on a cluster": -0.15}, {"member": "H₂O", "r²SCAN+rVV10": -0.14, "CCSD(T) on a cluster": -0.1, "HSE06-D3(BJ)": -0.11, "rev-vdW-DF2": -0.13, "RPBE": 0.16, "ωB97M-V on a cluster": -0.13}], "agreement": {"margin": 0.03, "all methods but CCSD(T) on a cluster and RPBE and ωB97M-V on a cluster": {"on_each_member's_sign": {"agree": 3, "disagree": 0}, "on_each_pair's_order": {"agree": 1, "disagree": 0, "too_close_to_tell": 2}}, "all methods": {"on_each_member's_sign": {"agree": 0, "disagree": 2, "too_close_to_tell": 1}, "on_each_pair's_order": {"agree": 0, "disagree": 0, "too_close_to_tell": 3}}, "HSE06-D3(BJ) against r²SCAN+rVV10": {"on_each_member's_sign": {"agree": 3, "disagree": 0}, "on_each_pair's_order": {"agree": 1, "disagree": 0, "too_close_to_tell": 2}, "mean_difference": 0.00667, "mean_absolute_difference_as_percent_of_the_mean_size": 20.8, "mean_absolute_difference_in_changes_between_members_as_percent_of_their_mean_size": null}, "rev-vdW-DF2 against r²SCAN+rVV10": {"on_each_member's_sign": {"agree": 3, "disagree": 0}, "on_each_pair's_order": {"agree": 1, "disagree": 0, "too_close_to_tell": 2}, "mean_difference": 0.0, "mean_absolute_difference_as_percent_of_the_mean_size": 8.3, "mean_absolute_difference_in_changes_between_members_as_percent_of_their_mean_size": null}, "CCSD(T) on a cluster against r²SCAN+rVV10": {"on_each_member's_sign": {"agree": 3, "disagree": 0}, "on_each_pair's_order": {"agree": 0, "disagree": 0, "too_close_to_tell": 3}, "mean_difference": 0.0233, "mean_absolute_difference_as_percent_of_the_mean_size": 22.9, "mean_absolute_difference_in_changes_between_members_as_percent_of_their_mean_size": null}, "RPBE against r²SCAN+rVV10": {"on_each_member's_sign": {"agree": 0, "disagree": 2, "too_close_to_tell": 1}, "on_each_pair's_order": {"agree": 1, "disagree": 0, "too_close_to_tell": 2}, "mean_difference": 0.233, "mean_absolute_difference_as_percent_of_the_mean_size": 145.8, "mean_absolute_difference_in_changes_between_members_as_percent_of_their_mean_size": null}, "ωB97M-V on a cluster against r²SCAN+rVV10": {"on_each_member's_sign": {"agree": 3, "disagree": 0}, "on_each_pair's_order": {"agree": 0, "disagree": 0, "too_close_to_tell": 3}, "mean_difference": 0.00667, "mean_absolute_difference_as_percent_of_the_mean_size": 12.5, "mean_absolute_difference_in_changes_between_members_as_percent_of_their_mean_size": null}}}, {"quantity": "the reaction energy, in eV", "methods_and_checks": ["Plane-wave PAW DFT on slabs in VASP 6.6.1, with no zero-point terms. A learned potential proposed the structures, r²SCAN+rVV10 converged them, and any other method is a single point on those. Where 17 saddles from the same search were set against experiments, mostly for small molecules on silicon and metals, r²SCAN+rVV10's energy from the gas was off by 0.38 eV on average (70% of their mean size), and too low in 16. Against seven measured activation energies of eliminations from silanes, halodisilanes and germanes in the gas, r²SCAN+rVV10 with zero-point terms was off by 0.18 eV on average (8%), and missed our mark on the changes between like reactions (0.28 eV off, or about 100% of their mean size). On those molecules ωB97M-V (7%) and CCSD(T) (5%) met our marks. The highest step of one atom's removal didn't predict the measured activation energies of eight whole etches of Si and SiO₂, and missed our mark. Three of those, all by halogens or their atoms, had a stage for which no path to a stable product was found, and the other five were off by 0.8 eV on average (about 80%). These checks, and any counts of repeated searches, are from calculations in our DFT code, another code. The quickest 26 of 28 steps that were searched afresh in both codes had the same sort of outcome, though in one a search found only a part of the path. Their r²SCAN+rVV10 barriers and other energies differed by a mean 0.018 eV (under 2%), and by at most 0.05 eV but for two reaction energies (0.13 and 0.28 eV), whose searches probably found different products. The other 2 weren't compared. RPBE has no dispersion term, so can put a state that dispersion binds, as it does a large adsorbed molecule, far too high. The methods' agreement is therefore also counted without it. A value “on a cluster” is a hybrid's on the slab, corrected to the named method on a cluster that is cut from it, and so isn't independent of that hybrid's."], "members": [{"member": "HCl", "r²SCAN+rVV10": -0.48, "CCSD(T) on a cluster": -0.4, "HSE06-D3(BJ)": -0.3, "rev-vdW-DF2": -0.4, "RPBE": -0.61, "ωB97M-V on a cluster": -0.44}, {"member": "HF", "r²SCAN+rVV10": -0.84, "CCSD(T) on a cluster": -0.8, "HSE06-D3(BJ)": -0.59, "rev-vdW-DF2": -0.73, "RPBE": -0.92, "ωB97M-V on a cluster": -0.81}, {"member": "H₂O", "r²SCAN+rVV10": -0.37, "CCSD(T) on a cluster": -0.33, "HSE06-D3(BJ)": -0.15, "rev-vdW-DF2": -0.27, "RPBE": -0.44, "ωB97M-V on a cluster": -0.35}], "agreement": {"margin": 0.03, "all methods but CCSD(T) on a cluster and RPBE and ωB97M-V on a cluster": {"on_each_member's_sign": {"agree": 3, "disagree": 0}, "on_each_pair's_order": {"agree": 3, "disagree": 0}}, "all methods": {"on_each_member's_sign": {"agree": 3, "disagree": 0}, "on_each_pair's_order": {"agree": 3, "disagree": 0}}, "HSE06-D3(BJ) against r²SCAN+rVV10": {"on_each_member's_sign": {"agree": 3, "disagree": 0}, "on_each_pair's_order": {"agree": 3, "disagree": 0}, "mean_difference": 0.217, "mean_absolute_difference_as_percent_of_the_mean_size": 38.5, "mean_absolute_difference_in_changes_between_members_as_percent_of_their_mean_size": 14.9}, "rev-vdW-DF2 against r²SCAN+rVV10": {"on_each_member's_sign": {"agree": 3, "disagree": 0}, "on_each_pair's_order": {"agree": 3, "disagree": 0}, "mean_difference": 0.0967, "mean_absolute_difference_as_percent_of_the_mean_size": 17.2, "mean_absolute_difference_in_changes_between_members_as_percent_of_their_mean_size": 6.4}, "CCSD(T) on a cluster against r²SCAN+rVV10": {"on_each_member's_sign": {"agree": 3, "disagree": 0}, "on_each_pair's_order": {"agree": 3, "disagree": 0}, "mean_difference": 0.0533, "mean_absolute_difference_as_percent_of_the_mean_size": 9.5, "mean_absolute_difference_in_changes_between_members_as_percent_of_their_mean_size": 8.5}, "RPBE against r²SCAN+rVV10": {"on_each_member's_sign": {"agree": 3, "disagree": 0}, "on_each_pair's_order": {"agree": 3, "disagree": 0}, "mean_difference": -0.0933, "mean_absolute_difference_as_percent_of_the_mean_size": 16.6, "mean_absolute_difference_in_changes_between_members_as_percent_of_their_mean_size": 12.8}, "ωB97M-V on a cluster against r²SCAN+rVV10": {"on_each_member's_sign": {"agree": 3, "disagree": 0}, "on_each_pair's_order": {"agree": 3, "disagree": 0}, "mean_difference": 0.03, "mean_absolute_difference_as_percent_of_the_mean_size": 5.3, "mean_absolute_difference_in_changes_between_members_as_percent_of_their_mean_size": 4.3}}}]}